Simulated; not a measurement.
{"step": "Si–H + H on an anion → bare Si + H₂, in a cell of charge +1", "site": "a dangling bond on Si, backed by three Si (a centre of the Pb family)", "place": "0.9 Å into the Si₀.₇₅Ge₀.₂₅ from interface 1, strained Si₀.₇₅Ge₀.₂₅(110) under SiO₂", "stack": "SiO₂ on strained Si₀.₇₅Ge₀.₂₅(110)", "series": ["H that takes the H off one passivated site (at H121, a dangling bond on Si, backed by three Si (a centre of the Pb family)) in a stack of SiO₂ on strained Si₀.₇₅Ge₀.₂₅(110), by that H", "the step X–H + H on an anion → bare X + H₂, in a cell of charge +1 (X is the site's own atom), at the dangling bonds in a stack of SiO₂ on strained Si₀.₇₅Ge₀.₂₅(110)"], "model": "The clean cell has 231 atoms and is 10.9 × 11.5 Å in the plane. It repeats 19 Å of Si₀.₇₅Ge₀.₂₅ and 12 Å of amorphous SiO₂, with no vacuum. In the plane the Si₀.₇₅Ge₀.₂₅ has r²SCAN's lattice constant of Si (a = 5.444 Å). The alloy has its share of Ge in each plane, at random, but its atoms that bond to the film's anions are all Si, and so are those that bear H. Its band edges are those of a 16-atom cell, which in r²SCAN lay within 0.06 eV (about 10% of the gap) of the mean of six random 64-atom ones. The film is one small, fully bonded network of about 2.3 g/cm³, which stands in for the glass. The channel's atoms with one, two and three bonds to O number 10, 1 and 0 at interface 1, and 10, 0 and 0 at interface 2. The cell has the bonds of a model of SiO₂ on Si(110). That is one of 48 networks that were annealed by switching bonds under a model of springs, with six H atoms on chosen sorts of site. The learned potential PET-MAD relaxed the lowest, and r²SCAN chose among eight for a low energy, a clean gap, a small field in the channel and a usual density. The cell was aged until 47 anneals and pushes with PET-MAD proposed nothing that r²SCAN put 0.01 eV lower. r²SCAN then relaxed its atoms and its period. A real interface has many local structures, and this is only one.", "method": "Plane-wave PAW DFT in our DFT code, with waves that fade out about a cutoff of 510 eV and end at 561, the one k-point (¼, ¼, ¼) and 0.01 eV of Gaussian smearing. A model of springs sketched routes for this step, with its possible partners and the sides from which they meet. A learned potential followed those, and proposed 4 routes. The meta-GGA r²SCAN took a single point at each one's top, and relaxed the ends of each, with all atoms free in a fixed lattice. It ran a climbing-image nudged elastic band of five inner images on 2 of them, and the one with about the lowest top is given, with a preference for the named bonds and for low ends. The screened hybrid HSE06 then relaxed that route's ends and band again. The values in the double range-separated hybrid HISS are single points on HSE06's structures. A charge's periodic images are removed by this study's own solution of Komsa and Pasquarello's model for layered dielectrics. A band edge is the bulk's in the same functional, lined up by the potential in its layer. Every functional's start, top and end were solved with a search for lower electronic states. This is one step at one site of one model, and another mechanism can be lower. The energies have no vibrations, tunnelling or temperature.", "known_errors": "Against 10 measured activation energies of H₂'s reaction with dangling bonds and of the H's loss, with zero-point terms, HSE06 was 0.35 eV off on average (16% of their size). That missed our marks, but beat predicting no change between like cases. The others' mean misses were: HISS 0.36 eV (17%), r²SCAN 0.39 eV (18%). At the Si and Ge of a channel, its barriers counted from H₂ in the gas were on average 0.33 eV too low (21%), and its energies to free an H atom 0.48 eV too high (18%). Some of the measured barriers count from H₂ dissolved in the oxide, which could move that first error by 0.1 eV (6%) either way. Those are all in Si, SiGe, SiC or SiO₂, and no other material's, passivant's or step's energy was checked. In 162 cases drawn at random, a wider search from another seed found a top over 0.1 eV lower in r²SCAN for 11, by up to 1.05 eV (65% of its barrier). In 124 cases, VASP's r²SCAN barrier on the same structures differed by 0.01 eV on average (0.9%). A site alone was relaxed once from the clean stack's structure, with no search for lower forms. ", "conventions": "The reaction energy is the end's less the start's. Each is this route's own local minimum, with the reactants or the products side by side, and their lowest form can lie well under it. Atoms keep their numbers in the clean stack, but for added ones and the site's own H, which follow those, and z runs across the layers. Each near atom is given in one periodic image, so a bond may cross the cell's edge. An IAO charge is an atom's charge in our DFT code's intrinsic atomic orbitals. This thin cell's gap is wider than the bulk's, so it can hold a carrier on atoms that it would leave in a thick layer.", "bonds_in_HSE06": {"broken": ["Si110–H232", "O186–H233"], "formed": ["H232–H233"]}, "barrier_eV": {"HSE06": 0.79, "HISS": 0.93, "r²SCAN": 0.65}, "reverse_barrier_eV": {"HSE06": 0.38, "HISS": 0.44, "r²SCAN": 0.41}, "reaction_energy_eV": {"HSE06": 0.41, "HISS": 0.49, "r²SCAN": 0.25}, "eV over the neutral dangling bond alone, H₂ in the gas and a hole at the valence edge of Si₀.₇₅Ge₀.₂₅": {"start": {"HSE06": -0.24, "HISS": -0.43, "r²SCAN": 0.14}, "top": {"HSE06": 0.56, "HISS": 0.5, "r²SCAN": 0.79}, "end": {"HSE06": 0.18, "HISS": 0.06, "r²SCAN": 0.38}}, "agreement_of_the_functionals": {"spread_of_the_barrier": "0.28 eV, or 35% of HSE06's barrier", "all_give_the_reaction_energy_one_sign": true}, "paths": {"HSE06": {"distance_along_it_angstrom": [0.0, 0.64, 1.39, 1.89, 2.42, 3.28, 3.72], "uncorrected_energy_eV": [0.0, 0.02, 0.14, 0.81, 0.58, 0.47, 0.45], "lengths_angstrom": {"Si110–H232": [1.5, 1.51, 1.52, 1.73, 2.0, 2.2, 2.18], "O186–H233": [0.97, 0.97, 1.0, 1.45, 1.99, 2.6, 2.61], "H232–H233": [2.48, 1.99, 1.51, 0.91, 0.78, 0.76, 0.77]}}, "r²SCAN": {"distance_along_it_angstrom": [0.0, 0.58, 1.24, 1.75, 2.31, 2.91, 3.42], "uncorrected_energy_eV": [0.0, 0.01, 0.1, 0.67, 0.45, 0.33, 0.3], "lengths_angstrom": {"Si110–H232": [1.5, 1.51, 1.52, 1.74, 2.05, 2.33, 2.59], "O186–H233": [0.97, 0.98, 1.0, 1.44, 1.98, 2.33, 2.63], "H232–H233": [2.4, 1.98, 1.53, 0.91, 0.77, 0.76, 0.75]}}}, "hydrogen's_vibrations_in_r²SCAN": {"moving_atoms_with_all_others_held": ["H232", "H233"], "harmonic_modes_per_cm": {"start": [262, 598, 627, 1094, 2069, 3575], "top": ["540i", 511, 826, 1136, 1328, 1955], "end": [181, 233, 245, 314, 341, 4261]}, "zero_point_energy_to_add_eV": {"barrier": {"H": -0.153, "D": -0.108}, "reverse_barrier": {"H": 0.011, "D": 0.008}, "reaction_energy": {"H": -0.164, "D": -0.116}}}, "rates": {"about": "Estimates as (kT/h) exp(−barrier/kT), with any zero-point term above, and with no entropy or tunnelling. They are for atoms that already lie as at that end, so the supply of a reactant isn't in them. A barrier under 0.15 eV has none, nor has a path with no top between its ends, or an end that is held or that lies over a dip. The isotope ratio is from the harmonic partition functions of the modes above. An error of 0.1 eV is a factor of 18 at 125 °C, and of 6 at 400 °C.", "forward at 125 °C": {"log10_per_second": {"HSE06": 4.9, "HISS": 3.1, "r²SCAN": 6.6}, "spread_in_decades": 3.5, "rate_over_that_with_D_for_every_moving_H": 4.6}, "forward at 400 °C": {"log10_per_second": {"HSE06": 8.4, "HISS": 7.3, "r²SCAN": 9.4}, "spread_in_decades": 2.1, "rate_over_that_with_D_for_every_moving_H": 2.7}, "reverse at 125 °C": {"log10_per_second": {"HSE06": 8.0, "HISS": 7.2, "r²SCAN": 7.6}, "spread_in_decades": 0.8, "rate_over_that_with_D_for_every_moving_H": 2.1}, "reverse at 400 °C": {"log10_per_second": {"HSE06": 10.2, "HISS": 9.8, "r²SCAN": 10.0}, "spread_in_decades": 0.4, "rate_over_that_with_D_for_every_moving_H": 2.0}}, "electrons_in_HSE06": {"gap of Si₀.₇₅Ge₀.₂₅, eV": 0.9, "start": {"iao_charges": {"H232": -0.1, "H233": 0.45, "Si110": 0.02, "O186": -0.74}}, "top": {"iao_charges": {"H232": -0.08, "H233": 0.24, "Si110": 0.14, "O186": -0.82}, "localised orbitals over the valence edge of Si₀.₇₅Ge₀.₂₅": [{"eV": 0.92, "spin": "both", "filling": 0.0, "largest_shares": {"Si110": 0.23, "H233": 0.08, "H232": 0.08, "Si111": 0.06}}]}, "end": {"iao_charges": {"H232": 0.07, "H233": 0.06, "Si110": 0.16, "O186": -0.91}, "localised orbitals over the valence edge of Si₀.₇₅Ge₀.₂₅": [{"eV": 0.57, "spin": "both", "filling": 0.0, "largest_shares": {"Si110": 0.33, "H233": 0.06, "H232": 0.05}}]}}, "ends_in_HSE06": {"start": [{"atom": "H232", "bonds_angstrom": {"Si110": 1.498}}, {"atom": "H233", "bonds_angstrom": {"O186": 0.967}}, {"atom": "Si110", "bonds_angstrom": {"H232": 1.498, "Si120": 2.34, "Si111": 2.351, "Si99": 2.361}, "bond_angles_degrees": [107.3, 108.4, 109.7, 109.9, 110.3, 111.1]}, {"atom": "O186", "bonds_angstrom": {"H233": 0.967, "Si157": 1.756, "Si119": 1.894}, "bond_angles_degrees": [111.0, 111.1, 136.9]}], "end": [{"atom": "H232", "bonds_angstrom": {"H233": 0.765}}, {"atom": "H233", "bonds_angstrom": {"H232": 0.765}}, {"atom": "Si110", "bonds_angstrom": {"Si120": 2.324, "Si111": 2.336, "Si99": 2.342}, "bond_angles_degrees": [115.6, 117.1, 118.6]}, {"atom": "O186", "bonds_angstrom": {"Si157": 1.63, "Si119": 1.665}, "bond_angles_degrees": [144.3]}]}, "near_atoms_in_HSE06_angstrom": {"start": {"H233": [-1.27, 0.25, 0.71], "H232": [0.84, -0.91, 0.12], "O186": [-1.35, 1.14, 0.33], "Si110": [1.77, -0.92, -1.05], "Si157": [-0.41, 2.31, 1.24], "Si119": [-2.25, 1.08, -1.33], "O182": [0.15, 1.42, 2.44], "O226": [0.67, 2.84, 0.22], "Si99": [0.43, -0.94, -3.0], "Si97": [-0.85, 1.0, -3.14], "Si120": [3.1, 1.01, -1.03], "O197": [-1.51, -3.01, 0.38], "O223": [0.69, -0.98, 3.3], "Si136": [1.01, 0.58, 3.52], "Si112": [-3.62, -0.8, -1.1], "O189": [-1.38, 3.46, 1.72], "O179": [4.05, 1.01, 0.32], "O222": [-0.41, -3.17, 2.7], "Si111": [3.09, -2.86, -1.04], "Si154": [-0.6, -3.98, 1.32], "O227": [0.74, -4.36, 0.49], "O161": [-4.58, -0.33, 0.15], "Si117": [-3.75, 2.88, -1.19], "O170": [4.08, -2.91, 0.27], "O205": [-4.61, 2.41, 0.12]}, "top, those over 0.1 Å from the start": {"H233": [0.0, 0.0, 0.0], "H232": [0.61, -0.67, 0.04], "O186": [-1.0, 1.05, 0.12], "Si110": [1.79, -0.83, -1.22], "Si157": [-0.36, 2.21, 1.16], "Si119": [-2.12, 1.05, -1.22], "O226": [0.81, 2.93, 0.33], "Si99": [0.37, -0.92, -3.08], "O197": [-1.51, -3.13, 0.39], "O189": [-1.44, 3.31, 1.59]}, "end, those over 0.1 Å from the start": {"H233": [0.46, -0.75, 0.18], "H232": [1.0, -1.14, 0.56], "O186": [-1.26, 1.21, 0.22], "Si110": [1.99, -0.91, -1.38], "Si119": [-2.16, 1.1, -1.18], "O226": [0.75, 2.89, 0.32]}}, "other_routes_in_r²SCAN": ["Its top lies 0.04 eV over the given one's."], "run_times": ["r²SCAN relaxation in our DFT code (231 atoms): 51 s on 16 vCPUs (AMD EPYC).", "r²SCAN single point with a search for lower states in our DFT code, 5 runs (230 to 232 atoms): 113 to 271 s each on 16 vCPUs (AMD EPYC, Intel Xeon).", "sketches of the reaction's routes from a model of springs: 6 s on 2 vCPUs (AMD EPYC).", "searches for saddles and their ends with a learned potential, and not DFT (232 atoms): 33 s on one shared H100.", "r²SCAN single point in our DFT code, 4 runs (232 atoms): 44 to 112 s each on 16 vCPUs (AMD EPYC, Intel Xeon).", "r²SCAN relaxation of a reaction's end in our DFT code, 9 runs (230 to 232 atoms): 114 to 251 s each on 16 vCPUs (AMD EPYC 9755, Intel Xeon).", "r²SCAN elastic band in our DFT code, 2 runs (232 atoms): 597 to 2,251 s each on 16 vCPUs (AMD EPYC, Intel Xeon).", "HSE06 relaxation in our DFT code (231 atoms): 279 s on 16 vCPUs (AMD EPYC).", "HSE06 single point with a search for lower states in our DFT code, 2 runs (230 to 231 atoms): 31 to 41 s each on one H200.", "HSE06 relaxation of a reaction's end in our DFT code, 2 runs (232 atoms): 246 to 681 s each on 16 vCPUs (AMD EPYC, Intel Xeon).", "HSE06 elastic band in our DFT code (232 atoms): 3,377 s on 32 vCPUs (Intel Xeon).", "HSE06 single point with a search for lower states in our DFT code, 3 runs (232 atoms): 33 to 34 s each on one H100.", "HSE06 relaxation of a reaction's end in our DFT code (230 atoms): 20 s on one H200.", "HISS single point with a search for lower states in our DFT code, 3 runs (232 atoms): 682 to 1,287 s each on 32 vCPUs (AMD EPYC 9755, Intel Xeon).", "HISS single point with a search for lower states in our DFT code, 2 runs (230 to 231 atoms): 47 to 48 s each on one H200.", "r²SCAN displacements of hydrogen in our DFT code, 3 runs (232 atoms): 348 to 548 s each on 16 vCPUs (Intel Xeon, Intel Xeon 6975P-C)."]}